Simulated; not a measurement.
{"formula": "GaTeSe2", "space_group": "P1", "property": "effective masses", "method": {"name": "r²SCAN+rVV10 without spin–orbit coupling or phonons, as the bare bands' conductivity masses, averaged over each edge's carriers at 300 K", "program": "The DFT code and BoltzTraP2 26.3.1", "known_error": "In our tests against HSE06 with spin–orbit coupling, r²SCAN's mean masses were 8% off for the electrons of 12 semiconductors and 13% off for the holes of nine, which were mostly too light."}, "notes": ["A carrier's mass is the harmonic mean over directions.", "The distance to the next band is the least at one k-point, among the states within 0.1 eV of the edge.", "Spin–orbit coupling on its heavy atoms can change the masses markedly.", "Coordinates of k are in the reciprocal axes of the conventional cell.", "The remaining notes are on the crystal's structure and ground state.", "Without spin–orbit coupling, a narrow gap in r²SCAN+rVV10 of a compound of Sb, Te, Hg or Tl can be too wide as well as too narrow."], "structure": {"cell": {"a": 3.876, "b": 6.827, "c": 9.404, "alpha": 75.29, "beta": 81.49, "gamma": 87.8}, "sites": [["Ga", "1a", 0, 0, 0], ["Ga", "1a", 0.3622, 0.5275, 0.285], ["Te", "1a", 0.7579, 0.2435, 0.6516], ["Te", "1a", 0.8035, 0.3765, 0.9397], ["Se", "1a", 0.1834, 0.9348, 0.7626], ["Se", "1a", 0.2356, 0.5434, 0.5404], ["Se", "1a", 0.4413, 0.8844, 0.164], ["Se", "1a", 0.8918, 0.3422, 0.2334]], "relaxed_in": "r²SCAN+rVV10", "starting_structure": "a calculated one from the Alexandria database"}, "values": {"electron_mass_mₑ": 0.48, "electron_masses_by_direction_mₑ": {"along c": 0.18, "at 22° from [110]": 2.6, "at 18° from [1−10]": 2.9}, "electron_density_of_states_mass_mₑ": 1.6, "effective_density_of_conduction_states_at_300_K_per_cm3": 5e+19, "conduction_bottom_at": "near k = (0.2, 0.12, 0.53)", "distance_to_the_next_conduction_band_eV": 0.28, "hole_mass_mₑ": 1.2, "hole_masses_by_direction_mₑ": {"along a": 0.5, "at 4° from b": 2.3, "at 4° from the normal to the ab plane": 7.1}, "hole_density_of_states_mass_mₑ": 2.5, "effective_density_of_valence_states_at_300_K_per_cm3": 9.7e+19, "valence_top_at": "near k = (−0.01, 0.46, 0.21)", "distance_to_the_next_valence_band_eV": 1.03}, "ground_state": {"method": "r²SCAN+rVV10", "program": "dft", "energy_above_hull_meV_per_atom": 98, "magnetic_order": "none"}, "run_times": {"this_property": ["r²SCAN+rVV10 single point with band energies, 5 runs (8 atoms, 96 k-points): from 14 s (bands at 122 k-points) to 23 s (bands at 320 k-points) on 16 vCPUs (AMD EPYC), summing to 94 s.", "r²SCAN+rVV10 single point with band energies (8 atoms, 96 k-points, bands at 2 k-points): 24 s on 4 vCPUs (AMD EPYC).", "BoltzTraP2, band interpolation and Boltzmann transport (8 atoms, 3 bands, 632 irreducible k-points): 11 s on 4 vCPUs (AMD EPYC).", "Together these used 27 vCPU-minutes."]}}